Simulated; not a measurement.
{"formula": "NbRuGe", "space_group": "Pnma", "property": "electric field gradients and quadrupole couplings", "method": {"name": "r²SCAN", "program": "dft", "known_error": "In our tests on 74 crystals, 83 quadrupole couplings of various elements lay typically 10% from the measured ones, and within 25% four times in five, though small ones can be far off."}, "notes": ["The gradients are for atoms at rest. Vzz is the tensor's principal value of largest size. A coupling is the size of eQVzz/h, for the isotope's tabulated quadrupole moment Q (Stone, IAEA, INDC(NDS)-0833, 2021)."], "caution": "Some of these results are doubtful; see the notes after them.", "values": {"sites": {"Nb": {"Vzz_1e21_V_per_m2": 4.88, "asymmetry": 0.51, "Vzz_axis": "along b", "isotope": "93Nb", "quadrupole_coupling_size_MHz": 37.7, "highest_NQR_line_MHz": 6.16}, "Ru": {"Vzz_1e21_V_per_m2": 2.08, "asymmetry": 0.67, "isotope": "101Ru", "quadrupole_coupling_size_MHz": 23.1, "highest_NQR_line_MHz": 6.46}, "Ge": {"Vzz_1e21_V_per_m2": 2.27, "asymmetry": 0.14, "isotope": "73Ge", "quadrupole_coupling_size_MHz": 10.8, "highest_NQR_line_MHz": 1.79}}}, "structure": {"cell": {"a": 6.357, "b": 3.958, "c": 7.378}, "sites": [["Nb", "4c", 0.0215, 0.25, 0.1913], ["Ru", "4c", 0.1479, 0.25, 0.5618], ["Ge", "4c", 0.2635, 0.25, 0.881]], "relaxed_in": "r²SCAN", "starting_structure": "a calculated one, made by putting other elements into a structure from the Materials Project or the Crystallography Open Database and relaxing it with the learned potential PET-OMat"}, "ground_state": {"method": "r²SCAN", "program": "dft", "energy_above_hull_meV_per_atom": 12, "magnetic_order": "none"}, "notes_on_the_results": {"notes": ["By Löwdin's projections, Nb's d orbitals hold 4.20 electrons, and dxy + dx²−y² − (dxz + dyz)/2 − dz² is +0.13, with z along the axis of Vzz. These counts move charge from anions to cations, so they compare only between sites with like neighbours, and to about 0.03 electron. A positive imbalance makes Vzz more positive, but uneven p orbitals, which aren't counted, often outweigh it.", "At Ru and Ge, a coarser mesh of k-points may change the gradient by up to a quarter, or by 0.04 × 10²¹ V/m² where it is small.", "The remaining notes are on the crystal's structure and ground state.", "The crystal lies 12 meV per atom above another structure of this formula, one built by analogy with a form of NbRuSi, in space group Ima2."]}, "run_times": {"this_property": ["r²SCAN single point with electric field gradients (12 atoms, 924 k-points): 12 s on 16 vCPUs (AMD EPYC).", "r²SCAN single point with electric field gradients (12 atoms, 480 k-points): 19 s on 4 vCPUs (AMD EPYC).", "r²SCAN single point (12 atoms, 480 k-points): 27 s on 4 vCPUs (AMD EPYC).", "Together these used 6.3 vCPU-minutes."]}}